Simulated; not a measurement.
{"step": "Al(CH3)2Cl* + RuCl4* → Al(CH3)2Cl2* + RuCl3*", "face": "RuAl(110)", "about": "Part of a network of reactions for the thermal atomic layer deposition of RuAl on itself. The slab was cut from the crystal at rev-vdW-DF2's lattice (a = 2.993 Å), and is 6.3 Å thick, with its lowest 50% of atoms held and Al and Ru outermost. In rev-vdW-DF2 its surface energy is 42% above that of the lowest face that was tried, (100), at chemical potentials midway between those of the film's equilibria with its two neighbouring solids. In rev-vdW-DF2's tests of this slab with Cl, CO and an adatom, a finer k-mesh than the energies' moved an energy of adsorption by up to 0.007 eV (0.4%), a wider cell (where the site was the same) by 0.01 eV (0.6%), and more held layers by 0.05 eV (2.7%), where the percentages are of those energies' mean size. The clean slab has no moment in rev-vdW-DF2, but r²SCAN+rVV10 has a magnetic state that is 1 meV an atom lower, which isn't used.", "method": "Plane-wave PAW DFT in our DFT code. rev-vdW-DF2 made the structures and vibrations, from starts that learned potentials proposed, and r²SCAN+rVV10, optB88-vdW and RPBE are single points on those structures. optB88-vdW is close kin to rev-vdW-DF2, so their agreement shows little, and RPBE has no dispersion, so it binds large fragments too weakly. A star marks what is adsorbed. Each fragment is alone in its cell on a clean face, where a film that grows is crowded and rough. Energies are electronic, with no zero-point energy unless they say so. The slab is Al32Ru32, with its lowest 32 atoms held, in a cell of 1.01 nm² by 25 Å, with a dipole correction. Its k-mesh is 2×2 shifted for structures and 3×3 for energies, which are extrapolated from a Gaussian smearing of 0.2 eV. Each energy had a search for lower electronic states. rev-vdW-DF2's also tested for a magnet, and the other methods have spin only where it found one. Wavenumbers are with the slab held still, so by the reduced mass the stretch of a bond to one of its atoms is too low, by up to about half where that atom is much the lighter. Reactants and products are each at their lowest found, and apart, from runs that aren't among those timed here. For a metal complex that any cycle doses, a whole silane, H2, O2, O3 and N2O, that is only among the forms in which it lands from the gas. Atoms count as bonded within 1.22 times the sum of their covalent radii plus 0.1 Å, and hollows of different stacking aren't told apart.", "search": "The learned potential PET-MAD began 36 scans and 80 guesses with the bonds half made, and refined the lowest, which it also tried at 24 other places. Another learned potential climbed from 32 copies of the lowest tops. DFT tried 1 of the lowest paths, and a lower one may exist. Moves between sites and conformers are taken to be faster than the step. One calculator jumped between all these structures, which is the likely cause of any warning on its trajectory's energy.", "known_errors": ["Against 15 barriers of small molecules on Ru, Rh, Ir and NiAl, derived from measurements (three are those of functionals that match molecular beams, one of them RPBE), the mean absolute error was 0.41 eV (46% of the mean size) in rev-vdW-DF2, 0.50 (55%) in r²SCAN+rVV10, 0.35 (39%) in optB88-vdW and 0.16 (18%) in RPBE. On average rev-vdW-DF2 put the 7 from the gas 0.56 eV (77%) too low, the 5 splittings on the surface 0.29 eV (31%) too low and the 3 recombinations 0.28 eV (22%) too high. In rev-vdW-DF2, 29 differences between them of over 0.2 eV (0.87 on average) were 58% off, and 86% had the right sign. So rev-vdW-DF2 missed our pass mark (0.2 eV and 25%, with differences under 50% off and 85% right in sign). RPBE met it. Trends between faces are barely tested. No measured case had a halogen, a precursor or a large ligand, or was on Mo or a silicide.", "In all 26 whole reactions that were checked against tabulated enthalpies (of metal halides, carbonyls and RuO₄), all four methods put the way from the gaseous precursor to the film too far uphill, by a mean 1.6 to 1.9 eV a molecule (47% to 57% of the mean size). Their spread doesn't show this error, and how it's shared among the steps is unknown.", "A random 162 steps were searched again on PET-MAD alone, about three times as hard and from another seed. In rev-vdW-DF2 its top was over 0.1 eV lower (about 14% of a typical barrier) in 24, and that much higher in 11. Only 10 of the lower ones were converged saddles that lead to the products, and those were at most 0.5 eV lower.", "As a test of the program alone, VASP made r²SCAN+rVV10 single points on the same structures for 1099 steps of smaller fragments without spin. Its barriers differed from our DFT code's by a mean 0.004 eV (0.6% of their mean size), and by at most 0.03."], "outcome": "On the lowest proposed path DFT couldn't converge this step's saddle, so the barrier is only an estimate, which may be too high or too low. The top is no stationary point: DFT relaxed it with its reacting coordinates held where PET-MAD's path was highest, and with springs on any other bond within the adsorbate that was about to part. ", "reaction_energy_eV": {"rev-vdW-DF2": 0.6, "r²SCAN+rVV10": 0.71, "optB88-vdW": 0.72, "RPBE": 0.85, "range": "0.25 eV, 35% of their mean size (0.12 eV without RPBE)", "signs": "agree"}, "in_rev-vdW-DF2": {"apart": {"Al(CH3)2Cl*": "Al to 1 Al and 2 Ru; C to 1 Ru; Cl to 1 Ru", "RuCl4*": "Ru to 1 Al; Cl to 1 Ru (×4)", "Al(CH3)2Cl2*": "Al to 1 Al and 1 Ru; C to 2 Ru; H to 1 Ru; Cl to 1 Ru; Cl to 1 Al and 1 Ru", "RuCl3*": "Ru to 2 Al and 2 Ru; Cl to 1 Ru; Cl to 2 Ru (×2)"}, "at_the_top": {"bonds_to_the_slab_Å": {"Al1–Ru(s)": [2.47, 2.75], "Al1–Al(s)": [2.69], "C2–Ru(s)": [2.26], "Cl10–Ru(s)": [2.54], "Ru11–Al(s)": [2.39], "Ru11–Ru(s)": [2.59, 2.84], "Cl12–Al(s)": [2.42, 2.64], "Cl12–Ru(s)": [2.73, 2.73], "Cl13–Ru(s)": [2.4], "Cl14–Ru(s)": [2.48], "Cl15–Ru(s)": [2.44, 2.59], "Cl15–Al(s)": [2.44]}, "own_bonds_Å": {"Al1–C2": 2.4, "Al1–C6": 1.97, "Al1–Cl10": 2.23, "Ru11–Cl13": 2.3, "Ru11–Cl14": 2.4, "Ru11–Cl15": 2.7}, "bader_charge_e": -1.93, "bader_charges_e": {"Al1": 2.02, "C2": -0.39, "C6": -0.7, "Cl10": -0.71, "Ru11": 0.06, "Cl12": -0.69, "Cl13": -0.44, "Cl14": -0.49, "Cl15": -0.6}, "work_function_eV": {"clean": 4.91, "with_it": 4.78}, "d_band_centre_of_the_bonded_atoms_when_clean_eV": -0.83, "moment_of_the_cell_μB": 1.29, "largest_move_of_a_slab_atom_Å": 0.36, "wavenumbers_cm-1": "88i 38 55 61 71 74 90 98 114 123 131 143 152 159 165 171 174 178 199 205 213 224 234 257 284 304 370 395 615 635 655 680 735 1179 1225 1380 1389 1395 1403 2787 2840 2927 2973 2996 3017"}}, "notes": ["Past the top further bonds part, to give Al(CH3)Cl2* + RuCl3* + CH3*, so the path doesn't end at the equation's products, and any backward rate follows only from detailed balance."], "doubts": ["Some of these results are doubtful; see the notes after them."], "notes_on_the_results": {"doubts": ["Al(CH3)2Cl2* is 0.29 eV higher in rev-vdW-DF2 in the lowest pose found with no bond past the usual limit.", "The top has a moment, but r²SCAN+rVV10 would make the whole slab a magnet. So that method ran without spin, and its energy includes rev-vdW-DF2's change with spin, of -0.05 eV."]}, "run_times": ["a search for a fragment's poses with the learned potential PET-MAD (74 atoms): 646 s on 16 vCPUs (AMD EPYC).", "a search for a step's saddles with the learned potential PET-MAD (79 atoms): 3,379 s on 16 vCPUs (AMD EPYC).", "rev-vdW-DF2 search for a saddle and its ends in our DFT code, with the learned potential PET-MAD choosing the steps, 2 runs (79 atoms): 440 to 4,122 s each on 16 vCPUs (AMD EPYC).", "rev-vdW-DF2 relaxation of a slab in our DFT code (64 atoms): 22 s on 16 vCPUs (AMD EPYC).", "rev-vdW-DF2 single point on a slab in our DFT code, with a search for lower electronic states, 4 runs (64 to 79 atoms): 15 to 615 s each on 16 vCPUs (AMD EPYC, Intel Xeon).", "r²SCAN+rVV10 single point on a slab in our DFT code, with a search for lower electronic states, 2 runs (64 to 79 atoms): 95 to 202 s each on 16 vCPUs (AMD EPYC, Intel Xeon).", "optB88-vdW single point on a slab in our DFT code, with a search for lower electronic states, 2 runs (64 to 79 atoms): 29 to 338 s each on 16 vCPUs (AMD EPYC).", "RPBE single point on a slab in our DFT code, with a search for lower electronic states, 2 runs (64 to 79 atoms): 24 to 117 s each on 16 vCPUs (AMD EPYC).", "searches for saddles and their ends with a learned potential, and not DFT (79 atoms): 19 s on one shared H100.", "rev-vdW-DF2 force constants of an adsorbate by finite differences in our DFT code, 3 runs (79 atoms): 483 to 713 s each on 16 vCPUs (AMD EPYC)."]}